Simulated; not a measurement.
{"series": "Interstitials at interface 2, in a stack of orthorhombic Hf₀.₅Zr₀.₅O₂ between W(001) electrodes, by the element", "what_changes": "the element", "about": "These values are gathered from the members' own records, and the series may have further members that aren't given here. A pair of members is compared in the methods that have both. The methods disagree on it if two put it in opposite orders, each by more than any stated margin, and it's otherwise too close to tell if one is within that margin. Signs are counted likewise. A percentage is null where the mean size is within the margin. Agreement between methods doesn't show that they're right.", "quantities": [{"quantity": "the formation energy at the electrode's Fermi level, with atoms from their elements, in eV", "methods_and_checks": ["Plane-wave PAW DFT, with waves that fade out about a cutoff of 510 eV and end at 561, a shifted 2×2×1 k-mesh and 0.2 eV of Gaussian smearing, extrapolated to none. The meta-GGA r²SCAN relaxed all the atoms, and so did the screened hybrid HSE06 for a defect that was put over 3.5 Å into the oxide. The other values, with the meta-GGA LAK's and the GGA PBEsol's, are single points on r²SCAN's structures. Each functional's last run had a search for lower electronic states, and a free spin unless a note says otherwise. A hybrid gives the oxide the widest gap of these, and is the least suited to the metal. Against 10 measured barriers for electrons, in stacks with stoichiometric interfaces, HSE06 was 1.34 eV off on average (42% of their size), mostly too low. That failed our check, as it did no better between like cases than predicting no change. Against 8 measured barriers for electrons, in stacks with oxidised interfaces, HSE06 was 0.80 eV off on average (25% of their size), mostly too low. That failed our check, as it did no better between like cases than predicting no change. A defect's shift of the barrier had the measured sign in 9 of 9 cases in HSE06, as a median over sites, though 7 of those medians were under 0.1 eV. No formation energy or size of a shift was checked. The cell is neutral, so any charge on the defect comes from the electrodes, whose Fermi level sets it. Every value is for this cell's 7.5 × 10¹³ defects per cm², with no correction to a lone defect. Inside the oxide that density favours smaller charges, lowers a positive defect's levels and raises a negative one's. No value has vibrations or temperature. At interface 2 the electrode has drawn O outwards, so that the oxide's outer layers there are rebuilt and have O vacancies of their own."], "members": [{"member": "H, 1.5 Å from the electrode's outer plane at interface 2", "note": "In PBEsol the oxide's inner atoms hold a little charge at the Fermi level, in the tails of the electrode's states or in states of their own.", "HSE06": -0.86, "LAK": -0.85, "r²SCAN": -0.86, "PBEsol": -0.91}, {"member": "O, 1.6 Å from the electrode's outer plane at interface 2", "note": "In PBEsol the oxide's inner atoms hold a little charge at the Fermi level, in the tails of the electrode's states or in states of their own.", "HSE06": -4.74, "LAK": -4.91, "r²SCAN": -5.0, "PBEsol": -4.84}], "agreement": {"margin": 0.05, "all methods": {"on_each_member's_sign": {"agree": 2, "disagree": 0}, "on_each_pair's_order": {"agree": 1, "disagree": 0}}, "LAK against HSE06": {"on_each_member's_sign": {"agree": 2, "disagree": 0}, "on_each_pair's_order": {"agree": 1, "disagree": 0}, "mean_difference": -0.08, "mean_absolute_difference_as_percent_of_the_mean_size": 3.2, "mean_absolute_difference_in_changes_between_members_as_percent_of_their_mean_size": 4.6}, "r²SCAN against HSE06": {"on_each_member's_sign": {"agree": 2, "disagree": 0}, "on_each_pair's_order": {"agree": 1, "disagree": 0}, "mean_difference": -0.13, "mean_absolute_difference_as_percent_of_the_mean_size": 4.6, "mean_absolute_difference_in_changes_between_members_as_percent_of_their_mean_size": 6.7}, "PBEsol against HSE06": {"on_each_member's_sign": {"agree": 2, "disagree": 0}, "on_each_pair's_order": {"agree": 1, "disagree": 0}, "mean_difference": -0.075, "mean_absolute_difference_as_percent_of_the_mean_size": 2.7, "mean_absolute_difference_in_changes_between_members_as_percent_of_their_mean_size": 1.3}}}, {"quantity": "the shift of the electron barrier at the nearer interface, in eV", "methods_and_checks": ["Plane-wave PAW DFT, with waves that fade out about a cutoff of 510 eV and end at 561, a shifted 2×2×1 k-mesh and 0.2 eV of Gaussian smearing, extrapolated to none. The meta-GGA r²SCAN relaxed all the atoms, and so did the screened hybrid HSE06 for a defect that was put over 3.5 Å into the oxide. The other values, with the meta-GGA LAK's and the GGA PBEsol's, are single points on r²SCAN's structures. Each functional's last run had a search for lower electronic states, and a free spin unless a note says otherwise. A hybrid gives the oxide the widest gap of these, and is the least suited to the metal. Against 10 measured barriers for electrons, in stacks with stoichiometric interfaces, HSE06 was 1.34 eV off on average (42% of their size), mostly too low. That failed our check, as it did no better between like cases than predicting no change. Against 8 measured barriers for electrons, in stacks with oxidised interfaces, HSE06 was 0.80 eV off on average (25% of their size), mostly too low. That failed our check, as it did no better between like cases than predicting no change. A defect's shift of the barrier had the measured sign in 9 of 9 cases in HSE06, as a median over sites, though 7 of those medians were under 0.1 eV. No formation energy or size of a shift was checked. The cell is neutral, so any charge on the defect comes from the electrodes, whose Fermi level sets it. Every value is for this cell's 7.5 × 10¹³ defects per cm², with no correction to a lone defect. Inside the oxide that density favours smaller charges, lowers a positive defect's levels and raises a negative one's. No value has vibrations or temperature. At interface 2 the electrode has drawn O outwards, so that the oxide's outer layers there are rebuilt and have O vacancies of their own."], "members": [{"member": "H, 1.5 Å from the electrode's outer plane at interface 2", "note": "In PBEsol the oxide's inner atoms hold a little charge at the Fermi level, in the tails of the electrode's states or in states of their own.", "HSE06": -0.04, "LAK": -0.04, "r²SCAN": -0.04, "PBEsol": -0.03}, {"member": "O, 1.6 Å from the electrode's outer plane at interface 2", "note": "In PBEsol the oxide's inner atoms hold a little charge at the Fermi level, in the tails of the electrode's states or in states of their own.", "HSE06": 0.01, "LAK": 0.0, "r²SCAN": 0.0, "PBEsol": -0.01}], "agreement": {"margin": 0.02, "all methods": {"on_each_member's_sign": {"agree": 1, "disagree": 0, "too_close_to_tell": 1}, "on_each_pair's_order": {"agree": 0, "disagree": 0, "too_close_to_tell": 1}}, "LAK against HSE06": {"on_each_member's_sign": {"agree": 1, "disagree": 0, "too_close_to_tell": 1}, "on_each_pair's_order": {"agree": 1, "disagree": 0}, "mean_difference": -0.005, "mean_absolute_difference_as_percent_of_the_mean_size": 20.0, "mean_absolute_difference_in_changes_between_members_as_percent_of_their_mean_size": 20.0}, "r²SCAN against HSE06": {"on_each_member's_sign": {"agree": 1, "disagree": 0, "too_close_to_tell": 1}, "on_each_pair's_order": {"agree": 1, "disagree": 0}, "mean_difference": -0.005, "mean_absolute_difference_as_percent_of_the_mean_size": 20.0, "mean_absolute_difference_in_changes_between_members_as_percent_of_their_mean_size": 20.0}, "PBEsol against HSE06": {"on_each_member's_sign": {"agree": 1, "disagree": 0, "too_close_to_tell": 1}, "on_each_pair's_order": {"agree": 0, "disagree": 0, "too_close_to_tell": 1}, "mean_difference": -0.005, "mean_absolute_difference_as_percent_of_the_mean_size": 60.0, "mean_absolute_difference_in_changes_between_members_as_percent_of_their_mean_size": 60.0}}}]}